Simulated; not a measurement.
{"formula": "Ac2Sn2O7", "space_group": "Fd-3m", "property": "relaxed structure and formation energy", "method": {"name": "r²SCAN", "program": "dft", "known_error": "On oxides and halides in our tests, it missed measured formation enthalpies by 0.07 eV per atom and volumes by 1% on average."}, "notes": ["A learned potential took the relaxation's first steps, and DFT finished it. No distortion of lower symmetry was looked for, except any that an order of spins or orbitals brings, so the crystal may be unstable against one.", "The values with spin–orbit coupling rest on a further run, with no atom moved. All the others leave it out.", "The hull is built from a list of measured and predicted phases of these elements, in the same method. Most of those were relaxed by a learned potential and then loosely by DFT, which in a few left the potential's cell as it was.", "A label such as O1 counts that element's sites, in the structure's order.", "The formation energy is relative to fcc Ac, grey Sn and O₂ molecules.", "Our list of phases has no other structure of this formula, so none was compared.", "Actinium has no stable isotope, so this crystal is radioactive.", "The gap in r²SCAN is typically 20 to 30% too narrow, by our tests.", "With spin–orbit coupling a gap in r²SCAN is usually too narrow, so it needn't be nearer the real one than the gap without."], "structure": {"origin_choice": 2, "cell": {"a": 10.928}, "sites": [["Ac", "16c", 0, 0, 0], ["Sn", "16d", 0.5, 0.5, 0.5], ["O", "8a", 0.125, 0.125, 0.125], ["O", "48f", 0.4239, 0.125, 0.125]], "relaxed_in": "r²SCAN", "before_relaxation": {"source": "a calculated one from the Alexandria database", "space_group": "Fd-3m", "origin_choice": 2, "cell": {"a": 11.025}, "sites": [["Ac", "16c", 0, 0, 0], ["Sn", "16d", 0.5, 0.5, 0.5], ["O", "8a", 0.125, 0.125, 0.125], ["O", "48f", 0.4219, 0.125, 0.125]]}}, "values": {"formation_energy_eV_per_atom": -2.761, "energy_above_hull_meV_per_atom": 0, "cohesive_energy_eV_per_atom": 5.8, "band_gap_eV": 3.06, "gap_is_direct": true, "least_direct_gap_eV": 3.06, "density_g_per_cm3": 8.18, "volume_Å3_per_atom": 14.83, "magnetic_order": "none", "formation_energy_with_spin_orbit_eV_per_atom": -2.755, "band_gap_with_spin_orbit_eV": 2.92, "least_direct_gap_with_spin_orbit_eV": 2.92, "dimensions_of_bonding": 3, "is_polar": false, "nearest_neighbours_Å": {"Sn–O": 2.1, "Ac–O": 2.37}, "neighbours": {"Ac": "8 O (2 at 2.37 and 6 at 2.71 Å, the nearest two 180° apart)", "Sn": "6 O at 2.10 Å [SnO₆ octahedron, angles 85 to 95°]", "O1": "4 Ac at 2.37 Å", "O2": "2 Sn at 2.10 Å (133° apart) and 2 Ac at 2.71 Å"}, "shortest_distances_of_other_pairs_Å": {"Ac–Ac": 3.86, "Ac–Sn": 3.86, "Sn–Sn": 3.86}, "lowest_mixture_of_other_formulas": [{"formula": "SnO2", "space_group": "P4_2/mnm", "share_of_atoms": 0.545, "formation_energy_eV_per_atom": -1.869, "structure_is_from": "the Materials Project"}, {"formula": "Ac2O3", "space_group": "P-3m1", "share_of_atoms": 0.455, "formation_energy_eV_per_atom": -3.6, "structure_is_from": "the Materials Project"}], "energy_above_that_mixture_meV_per_atom": -105}, "notes_on_the_results": {"notes": ["Through its 8 O, Ac shares edges with 6 Ac and 6 Sn. Through its 6 O, Sn shares edges with 6 Ac, and corners with 6 Sn (Sn–O–Sn 133°).", "The relaxed crystal is itself among the listed phases, one built by analogy with a form of La₂Sn₂O₇.", "No moments survive from a start with parallel spins.", "The band gap is direct, at Γ."]}, "run_times": {"relaxation_and_ground_state": ["The learned potential PET-MAD, first guess at the structure, which DFT may not use (22 atoms): 8 s on 4 vCPUs (AMD EPYC).", "r²SCAN single point, 3 runs (22 atoms): from 11 s (3×3×3 k-mesh) to 28 s (3×3×3 k-mesh, spin-polarised) on 4 vCPUs (Intel Xeon), summing to 59 s.", "r²SCAN relaxation (22 atoms, 3×3×3 k-mesh, 5 steps): 45 s on 4 vCPUs (Intel Xeon).", "r²SCAN single point with band energies, 2 runs (22 atoms, 3×3×3 k-mesh): 12 s (bands at 2 k-points) and 23 s (bands at 20 k-points) on 4 vCPUs (Intel Xeon).", "r²SCAN+SOC single point with band energies, 2 runs (22 atoms, 3×3×3 k-mesh): 73 s (bands at 7 k-points) and 3.0 min (with a search for the band edges over many further k-points) on 16 vCPUs (Intel Xeon).", "Together these used 78 vCPU-minutes."]}}